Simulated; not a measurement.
{"formula": "Cs4Mg3H10", "space_group": "Cmce", "property": "lattice thermal conductivity", "of": {"temperature_K": 600}, "method": {"name": "the phonons' Boltzmann equation with three-phonon, four-phonon and isotope scattering, and wave-like tunnelling between branches, on forces from r²SCAN", "program": "The DFT code, phono3py 4.13 and FourPhonon 1.3, with our own scripts for the force constants", "known_error": "In our tests near 300 K, some in PBEsol, crystals that were too anharmonic for this method or had imaginary modes came out at 0.3 to 4 times the measured value."}, "notes": ["An element's sites are numbered in the order in which the structure lists them.", "Wavevectors q are in the reciprocal axes of the conventional cell.", "The remaining notes are on the crystal's structure and ground state.", "The measured crystal that matches it was made under high pressure, and may be only metastable at normal pressure.", "The gap in r²SCAN is typically 20 to 30% too narrow, by our tests."], "caution": "Some of these results are doubtful; see the notes after them.", "structure": {"cell": {"a": 6.236, "b": 14.729, "c": 13.708}, "sites": [["Cs", "8f", 0, 0.0464, 0.3609], ["Cs", "8f", 0, 0.2459, 0.1056], ["Mg", "4a", 0, 0, 0], ["Mg", "8f", 0, 0.1168, 0.8441], ["H", "8e", 0.25, 0.3918, 0.25], ["H", "8f", 0, 0.0235, 0.1416], ["H", "8f", 0, 0.2448, 0.8535], ["H", "16g", 0.2056, 0.0945, 0.9603]], "relaxed_in": "r²SCAN", "starting_structure": "a calculated one from the Materials Project"}, "values": {"conductivity_W_per_m_K": null}, "ground_state": {"method": "r²SCAN", "program": "dft", "energy_above_hull_meV_per_atom": 0, "magnetic_order": "none"}, "notes_on_the_results": {"notes": ["The conductivity isn't settled, since in displacements as large as thermal motion's at 600 K the cubic forces are 31.4% of the harmonic ones, and we trust force constants of the lattice at rest only up to 30%. The fitted force constants give no imaginary phonon.", "Its phonons' widths are on average 11.4% of their frequencies, where we trust this perturbation theory only up to 8%. The solution itself came to 1.04 W/(m K), as a mean over directions. That and the figures below may be far off, and count as no values. In our tests, crystals that were too anharmonic mostly came out at 0.4 to 0.9 times their measured conductivities, but CuI at 4 times. The force constants were fitted to the forces in 44 randomly displaced supercells, with Born charges found by perturbation theory with r²SCAN.", "By direction, the solution came to 1.32 W/(m K) along a, 0.92 along b and 0.87 along c.", "The heat capacity is 1.86 MJ/(m³ K). In displacements as large as classical thermal motion's, the cubic forces are 31% of the harmonic ones. The strongest bonds set that figure, which says little of a loosely held atom. Over all the modes, most of which carry little heat, the phonons' widths are on average 11.4% of their frequencies. Four-phonon collisions make 21% of the scattering of those that carry the heat.", "Half of the heat is carried by phonons below 32 cm⁻¹, and nine tenths below 76, in a spectrum that reaches 1267 and whose widest gap runs from 263 to 375. Half is carried by free paths of over 17 nm, in modes that hold 0.67% of the heat capacity. Half is carried by phonons that are faster than 1.8 km/s, and half by those that live longer than 10 ps. These medians follow whichever modes still carry the heat, so more scattering can raise them.", "By frequency, in steps of 100 cm⁻¹ from zero, the shares of the heat are 90, 3, 1, 0, 1 and 1%, with 4% above 600. By branch, counted from the lowest at each wavevector, the first 6 carry 21, 23, 17, 9, 6 and 2%, and the other 96 together 22%.", "These are the 8 modes with the largest shares of the heat on this mesh of 162 wavevectors, each with its number of equivalent wavevectors, its frequency, speed and lifetime, and their joint share: branch 3 at q = (1/9, 0, 0), ×2, 22 cm⁻¹, 3.5 km/s, 24 ps, 4.9%; branch 3 at q = (0, 1/3, 0), ×2, 25 cm⁻¹, 3.1 km/s, 18 ps, 4.2%; branch 3 at q = (1/9, 1/3, 0), ×4, 31 cm⁻¹, 3.0 km/s, 12 ps, 4.1%; branch 4 at q = (1/9, 0, 1/3), ×4, 34 cm⁻¹, 2.1 km/s, 16 ps, 3.1%; branch 2 at q = (1/9, 1/3, 0), ×4, 20 cm⁻¹, 2.0 km/s, 16 ps, 2.5%; branch 2 at q = (1/9, 0, 0), ×2, 12 cm⁻¹, 2.0 km/s, 36 ps, 2.4%; branch 1 at q = (1/9, 1/3, 1/3), ×8, 25 cm⁻¹, 1.7 km/s, 11 ps, 2.4%; branch 2 at q = (1/9, 1/3, 1/3), ×8, 26 cm⁻¹, 1.8 km/s, 9.7 ps, 2.3%. The modes nearest Γ also stand for the longer waves that the mesh misses, so their shares, and those of the lowest frequencies, depend on the mesh. The four-phonon rates are sampled at random, so the lifetime and share of a mode that is scattered mostly that way can be far off.", "It would be 28% higher without four-phonon scattering, the same with one isotope of each element, and the same by relaxation times, which treat every collision as resisting the flow. Tunnelling between modes gives 37% of it, or 0.38 W/(m K), which is left out of the shares of the heat above. Our own correction for the longest sound waves, which phono3py's mesh samples poorly, gives 10% of the conductivity. In grains of 100 nm, whose walls scatter every phonon, it is 0.91 W/(m K), or 88% as much. That includes 0.38 W/(m K) of tunnelling, which was calculated again with the walls' scattering added to the modes' widths. Of the heat in those grains, tunnelling aside, half is carried below 34 cm⁻¹ and nine tenths below 171, and the lowest three branches carry 56%. With tunnelling, the conductivity within such a grain is 1.14 W/(m K) along a, 0.80 along b and 0.80 along c. Tunnelling isn't calculated again for the mean values without four-phonon scattering and with one isotope of each element, but is held at 0.38 W/(m K).", "By the fitted force constants, the lowest optical mode at Γ is 34 cm⁻¹, with 95% of its kinetic energy on Cs (51% on Cs2 and 44% on Cs1); and the lowest mode of the waves that double the cell, at q = (0, 0, 1/2), is 23 cm⁻¹, moving the atoms mostly along b, with 90% of its kinetic energy on Cs (49% on Cs2 and 42% on Cs1). Under 40 cm⁻¹ the fit can be off by tens of cm⁻¹, and can hide a weak instability. A mode can be low because its atoms are heavy, so these shares needn't show which atom is held most loosely.", "At 600 K its phonons are strongly damped. Heat then also shifts their frequencies, which is left out, and can change the value by a third or more. Hydrogen's zero-point motion is large, and its effect on the force constants is left out. In our test, r²SCAN gave LiH 1.5 times its measured conductivity, and NaH 3 times a pressed pellet's.", "A separate calculation of its harmonic spectrum, by frozen waves, found no imaginary mode at its own wavevectors."]}, "run_times": {"this_property": ["Drawing of randomly displaced supercells: 2 s on 4 vCPUs (AMD EPYC).", "r²SCAN single point, 48 runs: from 9 s (102 atoms, 4 k-points) to 55 s (170 atoms, 2 k-points) on 16 vCPUs, summing to 15 min.", "r²SCAN DFPT permittivity and Born charges with their ground state (34 atoms, 16 k-points, further k-points of its own for the field's response): 19 s on 16 vCPUs (AMD EPYC).", "phono3py and FourPhonon, phonon Boltzmann transport with three-phonon scattering and randomly sampled four-phonon processes, after a fit of force constants to given forces (34 atoms, 162 three-phonon q-points): 6.0 min on 16 vCPUs (Intel Xeon).", "Together these used 5.7 vCPU-hours."]}}